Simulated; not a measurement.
{"formula": "Mg8Sn4Bi", "space_group": "Pm-3m", "property": "electric field gradients and quadrupole couplings", "method": {"name": "r²SCAN", "program": "dft", "known_error": "In our tests on 74 crystals, 83 quadrupole couplings of various elements lay typically 10% from the measured ones, and within 25% four times in five, though small ones can be far off."}, "notes": ["The gradients are for atoms at rest. Vzz is the tensor's principal value of largest size. A coupling is the size of eQVzz/h, for the isotope's tabulated quadrupole moment Q (Stone, IAEA, INDC(NDS)-0833, 2021). A site's number counts its element's sites in the structure's order.", "Spin–orbit coupling is left out, which can move the gradients at and beside Sn and Bi. In our tests it moved some heavy elements' by next to nothing, and Bi's in Bi₂Se₃ by over half.", "The remaining notes are on the crystal's structure and ground state.", "r²SCAN puts grey tin, the reference for Sn, about 0.1 eV per atom too far below white tin, the metal (against the real difference in Mehl et al., arXiv:2010.07168). So a metal's formation energy can be about 0.1 eV too high for each Sn atom, as our fit to measured intermetallics also finds, with a wide scatter. That changes its energy above the hull only where elemental Sn is a competing phase."], "caution": "Some of these results are doubtful; see the notes after them.", "values": {"sites": {"Mg": {"Vzz_1e21_V_per_m2": -0.73, "asymmetry": 0.0, "Vzz_axis": "along ⟨111⟩ (along its bonds to Bi and Sn)", "isotope": "25Mg", "quadrupole_coupling_size_MHz": 3.51, "highest_NQR_line_MHz": 1.05}, "Sn1": {"Vzz_1e21_V_per_m2": 0.0}, "Sn2": {"Vzz_1e21_V_per_m2": null}, "Bi": {"Vzz_1e21_V_per_m2": 0.0}}}, "structure": {"cell": {"a": 6.969}, "sites": [["Mg", "8g", 0.2434, 0.2434, 0.2434], ["Sn", "1a", 0, 0, 0], ["Sn", "3c", 0, 0.5, 0.5], ["Bi", "1b", 0.5, 0.5, 0.5]], "relaxed_in": "r²SCAN", "starting_structure": "a calculated one from the Alexandria database"}, "ground_state": {"method": "r²SCAN", "program": "dft", "energy_above_hull_meV_per_atom": 129, "magnetic_order": "none"}, "notes_on_the_results": {"notes": ["In 10²¹ V/m², Vzz comes out as +12.3 (asymmetry 0.00) at Sn2. That isn't given as a value, since it changes much with the k-points.", "Among the atoms of Mg, Vzz lies along 4 different directions."]}, "run_times": {"this_property": ["r²SCAN single point with electric field gradients, 2 runs (13 atoms): 18 s (256 k-points) and 32 s (9×9×9 k-mesh) on 4 vCPUs (Intel Xeon)."]}}